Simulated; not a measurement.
{"material": "amorphous Si₇₂Ca₂₈ oxynitride with 67% N", "family": "silicate glasses and oxynitrides", "design": {"base": "Si", "second": "Ca", "second_percent": 28, "third": null, "third_percent": 0, "fourth": null, "fourth_percent": 0, "nitrogen": 67}, "nominal_atomic_percent": {"Ca": 12.24, "N": 37.72, "O": 18.58, "Si": 31.46}, "method": "One cell of this glass, which learned potentials quenched from the melt and DFT then relaxed. One cell's values scatter about the glass's. Springs kept the hot anions from pairing. So fast a quench leaves more disorder than a real glass has, and the composition may really crystallise or unmix. VASP then calculated the cells in r²SCAN+rVV10 at one k-point, without spin. A cell counts as relaxed if no force is over 0.15 eV/Å. A learned potential proposes how the ions follow a strain or a field, and directions in which it slides are pinned. That can leave one cell's modulus a fifth too high. The moduli are Voigt's averages, an upper bound. Neighbours are counted within 1.32 times the cation's usual distance to its three nearest anions, and their means are over the cations. The mean bond length averages each kind of bond's median. The formation energy is from the elements' crystals and molecules, whose runs had their own cutoff and k-meshes, with no correction. The electrons' responses are plain r²SCAN's. The spectrum is of independent electrons on a finer mesh, with the empty bands raised by HSE06's shift. Tauc's line is fitted where α is 30,000 to 200,000 per cm, and no gap is given where it ends well below the cells' lowest transitions. The index is at 633 nm, from ε∞ in a finite field, with that spectrum's dispersion.", "check_against_measurements": {"summary": "Against measurements on dense films and bulk glasses of oxides and oxynitrides, this method's mean error, and its root-mean-square error in a change, were: density 1% low and 5% (45 cases); Young's modulus 18% low and 21% (29 cases); index 1% high and 3% (34 cases); dielectric constant κ 3% low and 37% (76 cases); Tauc gap 13% low and 23% (31 cases, and 1 with no value). Over amorphous materials of all sorts, they were 1% high and 2% for 50 bond lengths, and 1% high and 13% for 53 coordination numbers. No formation energy or thermal conductivity was compared.", "properties": {"density": {"bar": "met", "least_change_taken_as_resolved": "12%"}, "Young's modulus": {"bar": "missed, with an error in a change of 21% (23% among films), against a bar of 11% and 64% for predicting no change", "least_change_taken_as_resolved": "26%"}, "refractive index": {"bar": "missed, with an error in a change of 4.1% among films, against a bar of 3.5% and 19% for predicting no change", "least_change_taken_as_resolved": "7%"}, "dielectric constant κ": {"bar": "missed, with an error in a change of 37% (45% among films), against a bar of 15% and 90% for predicting no change", "least_change_taken_as_resolved": "45%"}, "Tauc gap": {"bar": "missed, with an error in a change of 23%, against a bar of 9% and 39% for predicting no change", "least_change_taken_as_resolved": "26%"}, "mean bond length": {"bar": "missed, with an error in a change of 2.7% among films, against a bar of 2% and 22% for predicting no change", "least_change_taken_as_resolved": "4%"}, "mean coordination number": {"bar": "missed, with an error in a change of 13% (15% among films), against a bar of 10% and 69% for predicting no change", "least_change_taken_as_resolved": "17%"}}}, "atoms_in_the_cell": {"Ca": 12, "N": 38, "O": 19, "Si": 32}, "density_g_per_cm3": 2.965, "youngs_modulus_gpa": 151.514, "mean_coordination": 4.659, "mean_bond_length_angstrom": 2.009, "formation_energy_ev_per_atom": -1.834, "static_dielectric_constant": 9.596, "refractive_index": 1.91, "tauc_gap_ev": 4.711, "bulk_modulus_gpa": 105.032, "shear_modulus_gpa": 60.145, "electronic_dielectric_constant": 3.547, "hse06_gap_between_levels_at_gamma_ev": 4.203, "failures": [], "structure_from_the_learned_potential": {"cubic_cell_side_angstrom": 10.745, "positions_angstrom": {"Ca": [[1.737, 1.47, 8.492], [9.295, 6.448, 1.403], [5.451, 8.238, 7.626], [10.41, 7.695, 8.806], [6.42, 7.028, 4.12], [0.049, 2.842, 0.531], [7.596, 2.405, 5.125], [9.573, 10.237, 6.569], [7.714, 2.35, 1.407], [0.053, 6.221, 4.987], [2.519, 0.969, 4.376], [4.582, 0.218, 9.762]], "N": [[9.778, 2.138, 2.83], [4.748, 3.742, 1.277], [6.555, 10.506, 3.482], [5.86, 9.415, 1.038], [7.788, 1.973, 7.783], [2.242, 9.275, 4.561], [2.943, 2.458, 6.51], [2.949, 9.775, 0.643], [4.003, 8.226, 2.661], [5.317, 1.63, 7.905], [6.617, 10.144, 8.851], [6.827, 6.48, 6.425], [6.83, 7.593, 9.612], [0.985, 0.019, 2.48], [9.163, 9.376, 9.899], [5.762, 3.618, 6.423], [9.955, 10.095, 4.151], [5.12, 6.56, 0.802], [6.178, 5.2, 2.873], [7.177, 10.595, 6.21], [2.686, 5.796, 2.705], [2.526, 6.987, 0.322], [9.513, 3.807, 9.098], [4.949, 1.059, 5.121], [2.793, 1.648, 0.115], [7.494, 4.577, 0.496], [4.056, 0.469, 2.572], [9.704, 5.98, 7.091], [8.718, 10.703, 1.597], [10.727, 4.778, 3.148], [6.249, 2.446, 3.17], [7.982, 8.22, 2.707], [2.263, 5.169, 5.668], [3.979, 6.758, 4.929], [0.049, 7.865, 3.182], [6.798, 4.551, 8.559], [1.041, 5.793, 8.834], [0.399, 0.536, 10.702]], "O": [[8.871, 7.667, 5.166], [4.474, 5.796, 7.475], [1.701, 8.696, 9.199], [9.274, 3.693, 5.086], [8.856, 1.515, 10.202], [10.314, 1.253, 7.921], [2.943, 10.382, 7.755], [8.409, 8.344, 7.619], [0.574, 9.002, 6.988], [0.655, 3.697, 7.263], [4.341, 8.468, 9.723], [0.698, 5.236, 0.728], [4.048, 3.915, 4.07], [2.789, 4.29, 10.289], [2.018, 3.375, 1.89], [1.014, 2.845, 4.752], [9.093, 6.194, 9.899], [5.003, 9.027, 5.192], [2.934, 7.761, 7.136]], "Si": [[4.581, 2.23, 6.396], [2.03, 9.08, 7.6], [5.986, 10.368, 5.109], [5.685, 7.956, 10.708], [5.291, 3.792, 2.959], [2.796, 8.464, 10.334], [3.639, 8.394, 4.343], [3.23, 3.178, 0.699], [9.528, 10.743, 10.736], [3.303, 6.334, 6.479], [4.265, 9.736, 1.815], [10.316, 3.331, 3.943], [3.62, 6.83, 1.675], [5.383, 1.058, 3.376], [9.301, 8.486, 3.746], [7.76, 8.906, 9.146], [8.147, 4.906, 9.704], [9.996, 0.46, 2.77], [0.87, 9.33, 3.562], [6.014, 5.219, 7.138], [9.223, 2.149, 8.671], [6.451, 3.003, 7.922], [6.003, 5.107, 1.161], [1.812, 5.61, 10.253], [7.31, 9.669, 2.136], [1.807, 0.358, 0.87], [10.557, 4.891, 8.087], [3.284, 5.347, 4.229], [6.754, 0.547, 7.688], [1.752, 3.527, 6.086], [8.429, 6.961, 6.665], [1.332, 4.854, 2.215]]}}, "structure_relaxed_by_dft": {"cubic_cell_side_angstrom": 10.747, "positions_angstrom": {"Ca": [[1.729, 1.485, 8.492], [9.282, 6.426, 1.41], [5.446, 8.215, 7.632], [10.412, 7.7, 8.804], [6.427, 7.043, 4.122], [0.072, 2.841, 0.523], [7.614, 2.362, 5.124], [9.566, 10.235, 6.59], [7.751, 2.374, 1.436], [0.05, 6.215, 4.989], [2.534, 0.987, 4.352], [4.533, 0.189, 9.717]], "N": [[9.779, 2.138, 2.826], [4.747, 3.749, 1.287], [6.557, 10.498, 3.497], [5.868, 9.414, 1.04], [7.795, 1.975, 7.785], [2.253, 9.304, 4.571], [2.933, 2.438, 6.508], [2.952, 9.782, 0.637], [4.007, 8.234, 2.67], [5.324, 1.632, 7.899], [6.613, 10.148, 8.869], [6.816, 6.491, 6.425], [6.837, 7.593, 9.61], [0.984, 0.013, 2.482], [9.179, 9.399, 9.87], [5.754, 3.621, 6.415], [9.948, 10.101, 4.153], [5.113, 6.566, 0.796], [6.174, 5.21, 2.875], [7.184, 10.607, 6.223], [2.685, 5.797, 2.71], [2.518, 6.993, 0.327], [9.525, 3.811, 9.1], [4.953, 1.053, 5.12], [2.775, 1.657, 0.11], [7.486, 4.59, 0.493], [4.067, 0.488, 2.552], [9.704, 5.978, 7.087], [8.714, 10.708, 1.597], [10.726, 4.775, 3.147], [6.262, 2.445, 3.176], [7.99, 8.219, 2.701], [2.265, 5.15, 5.669], [3.968, 6.762, 4.936], [0.059, 7.861, 3.208], [6.816, 4.552, 8.544], [1.062, 5.799, 8.811], [0.391, 0.552, 10.72]], "O": [[8.864, 7.657, 5.162], [4.469, 5.8, 7.485], [1.694, 8.701, 9.201], [9.27, 3.677, 5.086], [8.851, 1.526, 10.206], [10.318, 1.243, 7.929], [2.963, 10.385, 7.79], [8.407, 8.345, 7.619], [0.58, 9.015, 6.98], [0.649, 3.686, 7.263], [4.341, 8.461, 9.727], [0.7, 5.241, 0.724], [4.052, 3.904, 4.072], [2.799, 4.298, 10.295], [2.013, 3.373, 1.89], [1.01, 2.834, 4.746], [9.107, 6.197, 9.908], [5.006, 9.02, 5.216], [2.95, 7.778, 7.139]], "Si": [[4.58, 2.225, 6.393], [2.036, 9.087, 7.605], [5.991, 10.364, 5.124], [5.694, 7.959, 10.71], [5.302, 3.791, 2.965], [2.79, 8.466, 10.339], [3.638, 8.401, 4.353], [3.234, 3.178, 0.7], [9.525, 0.006, 10.737], [3.288, 6.33, 6.492], [4.273, 9.747, 1.813], [10.32, 3.328, 3.936], [3.617, 6.835, 1.681], [5.392, 1.056, 3.376], [9.305, 8.488, 3.748], [7.763, 8.911, 9.151], [8.151, 4.909, 9.705], [9.999, 0.457, 2.767], [0.874, 9.336, 3.578], [6.009, 5.22, 7.137], [9.227, 2.155, 8.671], [6.459, 3.007, 7.905], [5.992, 5.115, 1.156], [1.817, 5.614, 10.245], [7.309, 9.671, 2.139], [1.806, 0.359, 0.874], [10.563, 4.892, 8.088], [3.291, 5.344, 4.232], [6.755, 0.548, 7.704], [1.746, 3.515, 6.084], [8.424, 6.96, 6.667], [1.332, 4.856, 2.214]]}}, "run_times": ["melt and quench on the learned potential PET-MAD-S 1.6 (with VASP's single points, to correct its pressure), 6 runs (96 to 101 atoms): 5,130 to 8,223 s each on 4 vCPUs (AMD EPYC).", "r²SCAN+rVV10 relaxation in VASP, 6 runs (96 to 101 atoms): 300 to 851 s each on 16 vCPUs (AMD EPYC, Intel Xeon).", "r²SCAN response to a field in VASP, 4 runs (100 to 101 atoms): 817 to 1,579 s each on 16 vCPUs (AMD EPYC, Intel Xeon).", "r²SCAN+rVV10 force constants in VASP, 4 runs (100 to 101 atoms): 551 to 749 s each on 16 vCPUs (AMD EPYC, Intel Xeon).", "r²SCAN+rVV10 elastic constants in VASP, 6 runs (96 to 101 atoms): 514 to 1,214 s each on 16 vCPUs (AMD EPYC, Intel Xeon).", "HSE06 levels in VASP, 4 runs (100 to 101 atoms): 89 to 172 s each on 16 vCPUs (AMD EPYC, Intel Xeon).", "r²SCAN optical spectrum in VASP, 4 runs (100 to 101 atoms): 449 to 759 s each on 16 vCPUs (AMD EPYC, Intel Xeon)."]}